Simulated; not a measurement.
{"material": "amorphous SiO₂/largely crystalline HfO₂ with an oxide layer of 50% Ta and 50% V", "family": "dipole layers between amorphous silica and largely crystalline hafnia", "design": {"dopant": "Ta", "codopant": "V", "share": 50}, "added_cations_1e14_per_cm2": {"Ta": 3.63, "V": 3.63}, "method": "Learned potentials made this structure. NEP89 quenched the two films, and PET-MAD relaxed them, and then, with every mass set to 25 u, melted the middle of the stack at 5000 K, held it at 3200 K for 4.5 ps, cooled it to 1400 K in 9 ps and then to 100 K, and relaxed it. r²SCAN at 500 eV (PAW, Γ point, dipole correction) then relaxed it for up to 12 steps, towards 0.12 eV/Å. Atoms tagged 0 stayed where the potentials put them, and those tagged 2 moved as one body. The undoped stacks' and crystalline oxides' values were calculated beforehand in the DFT code, with the same PAW files. A threshold shift is the vacuum step of a blank, which is the same stack with a layer of HfO₂, less this stack's.", "check_against_measurements": "This method missed its check: for six elements, differences between mean shifts were 0.32 V off, where 0.25 was allowed and predicting no change gives 0.44. That supports a large change's direction, and not its size. The other quantities are unchecked. No measured shift was compared for V.", "limits": "There is no silicon channel, gate metal or fixed charge, and the layer was put at the interface by hand. The potentials have no explicit long-range electrostatics. PET-MAD's energies favour large dipoles more than r²SCAN's do, so it probably exaggerates differences between layers. The slab's free faces can set its gap. The melt's height is fixed by an assumed volume for each oxide, which the added thickness mostly repeats.", "note": "This is one small glass. Its step scatters from glass to glass by 0.6 to 1.2 V, depending on the layer, so only the mean of many is a prediction. A state's shares are as the DFT code divides it among the atoms, and another division would give other shares.", "zero_of_the_shifts": "The blank only adds HfO₂ to HfO₂, which should shift nothing, yet its vacuum step lies 0.26 ± 0.05 V from that of the stack with no layer, for an unknown cause. So the zero of these shifts is unsure by about that much, and those from the blank were mostly more negative than the measured ones.", "threshold_shift_of_all_cells_V": {"mean": -0.324, "standard_error": 0.056, "cells": 124, "mean_from_the_stack_with_no_layer": -0.07}, "r2SCAN": {"vacuum_step_hafnia_less_silica_eV": -1.321, "slab_gap_eV": 2.19, "highest_filled_state_shares": {"Si": 0.04, "O": 0.95, "Hf": 0.0, "Ta": 0.0, "V": 0.01}, "lowest_empty_state_shares": {"Si": 0.01, "O": 0.29, "Hf": 0.01, "Ta": 0.03, "V": 0.66}, "threshold_shift_V": -0.52, "largest_force_left_eV_per_angstrom": 0.12, "dopants": {"Ta": {"effective_coordination_number": 4.87, "oxygen_bond_angstrom": 1.919, "share_of_its_oxygens_on_Si": 0.35, "share_of_its_oxygens_on_Hf": 0.29}, "V": {"effective_coordination_number": 3.66, "oxygen_bond_angstrom": 1.719, "share_of_its_oxygens_on_Si": 0.38, "share_of_its_oxygens_on_Hf": 0.25}}, "Si_O_Si_bridges": 42, "oxygens_on_one_Si": 12, "O_O_bonds": 0}, "structure_from_the_learned_potentials": {"cell_angstrom": [10.5, 10.5, 30.0], "elements": "Si O O O O Si Si O O O Si O Si O O Si Si O Si Si O O O O O O O Si O O Si O O O O O O O Si O Si Si O O Si O Si O O O O Si O O O O Si O O O Si O O Si O O Si O O Si Si Si O O O O Hf O O Hf Hf O O O O O Hf O O O O O Hf O O O Hf O O O O O O Hf O O Hf Hf Hf O O O O O Hf O O Hf Hf Hf O O Hf O O Hf O O O O Hf Hf O O Hf O Hf O Hf Hf O Hf Hf O O O O O O O O Ta O O Ta O O Ta O O V O O O V O O V Ta O O V", "tags": "1111101001001000110101010100110100111100100110101001001000011110010110111121112112111211121211222122111121221212211111122222212121221122221222221111111111111111111111111111", "positions_angstrom": [[9.19, 3.814, 13.879], [7.018, 9.75, 12.244], [0.315, 5.781, 12.14], [8.147, 9.106, 14.875], [6.24, 5.763, 11.359], [1.683, 9.349, 5.932], [9.047, 7.021, 9.582], [3.358, 4.165, 8.528], [4.925, 0.256, 5.69], [8.378, 8.384, 10.148], [9.61, 0.079, 6.117], [5.833, 0.377, 8.157], [5.005, 2.415, 10.928], [0.012, 7.313, 8.809], [5.95, 8.423, 5.361], [5.747, 9.278, 8.427], [7.92, 1.891, 9.949], [1.022, 3.192, 11.748], [7.364, 8.308, 6.205], [5.893, 0.153, 13.028], [2.105, 6.207, 7.776], [1.877, 7.274, 13.405], [8.967, 1.576, 5.939], [6.543, 0.765, 14.418], [4.511, 8.769, 7.481], [5.838, 9.052, 10.015], [7.072, 8.589, 7.788], [4.584, 9.181, 5.887], [9.192, 2.395, 10.82], [0.362, 8.454, 11.523], [1.116, 0.447, 8.238], [2.635, 9.505, 12.032], [8.209, 4.13, 6.629], [3.106, 8.949, 5.209], [7.521, 7.016, 13.2], [2.811, 5.141, 12.187], [7.886, 0.308, 10.102], [2.077, 9.622, 14.72], [8.014, 2.541, 6.861], [8.266, 6.064, 8.529], [8.418, 7.603, 14.383], [0.682, 6.831, 7.404], [0.907, 7.991, 6.326], [0.422, 0.592, 11.941], [7.298, 9.448, 10.674], [1.533, 2.036, 8.223], [10.346, 2.088, 11.909], [8.243, 2.182, 8.433], [1.408, 5.057, 9.975], [2.145, 10.183, 7.244], [6.48, 2.259, 6.453], [1.241, 9.842, 11.282], [10.131, 0.107, 7.674], [10.202, 5.732, 6.748], [5.975, 6.952, 16.406], [7.892, 6.78, 6.036], [8.597, 5.654, 6.979], [3.987, 2.076, 7.263], [8.492, 9.428, 5.797], [8.811, 6.133, 10.924], [1.393, 4.745, 11.56], [3.813, 6.242, 10.011], [6.49, 2.559, 10.266], [5.31, 1.259, 6.894], [0.48, 10.253, 5.238], [3.791, 2.026, 9.871], [3.064, 2.584, 8.461], [1.314, 10.263, 9.706], [9.096, 2.818, 18.965], [2.675, 5.5, 9.096], [0.488, 7.294, 12.651], [7.687, 5.848, 12.043], [0.733, 9.977, 17.269], [7.194, 2.691, 20.816], [1.906, 9.326, 22.977], [5.28, 8.081, 18.87], [7.146, 9.469, 19.305], [3.664, 8.003, 20.893], [8.905, 9.326, 22.975], [3.655, 9.429, 19.446], [1.871, 6.863, 20.657], [3.657, 9.0, 24.79], [3.669, 5.482, 21.057], [5.302, 2.995, 19.115], [0.135, 0.18, 21.054], [1.902, 1.353, 22.775], [0.133, 4.257, 19.491], [0.15, 5.483, 21.147], [1.833, 5.37, 19.257], [5.406, 4.074, 22.975], [8.866, 5.367, 19.327], [8.906, 4.078, 22.979], [5.409, 6.864, 20.679], [8.911, 8.211, 19.012], [3.655, 1.307, 24.73], [0.154, 6.559, 24.74], [3.657, 10.439, 23.259], [3.558, 9.169, 17.366], [7.156, 6.558, 24.735], [1.907, 4.078, 22.974], [0.111, 7.977, 20.892], [7.195, 0.182, 21.07], [5.374, 0.14, 19.267], [5.348, 1.623, 20.628], [0.158, 3.748, 24.789], [1.79, 2.851, 18.798], [5.405, 7.853, 24.365], [0.155, 10.441, 23.26], [7.087, 4.182, 19.453], [7.154, 3.748, 24.791], [0.172, 2.763, 20.897], [0.155, 9.001, 24.789], [8.903, 1.354, 22.779], [1.956, 0.354, 19.158], [3.736, 4.361, 19.325], [3.542, 2.826, 20.799], [8.343, 1.088, 16.459], [8.912, 1.516, 20.648], [8.856, 6.867, 20.656], [8.905, 7.854, 24.366], [8.907, 6.605, 22.781], [3.657, 6.558, 24.737], [5.405, 2.602, 24.365], [5.403, 1.353, 22.779], [0.155, 1.308, 24.732], [1.915, 1.667, 20.711], [7.154, 8.999, 24.79], [8.427, 3.601, 15.258], [5.403, 6.601, 22.782], [2.751, 1.427, 16.603], [8.906, 2.602, 24.365], [1.905, 7.855, 24.369], [10.169, 4.585, 17.26], [7.142, 5.513, 21.178], [0.156, 5.193, 23.266], [5.407, 9.324, 22.973], [3.656, 5.191, 23.264], [7.156, 1.307, 24.736], [0.08, 9.386, 19.384], [7.156, 5.19, 23.264], [1.904, 6.605, 22.784], [1.906, 2.603, 24.361], [7.157, 10.441, 23.262], [3.655, 3.749, 24.789], [8.857, 0.184, 19.122], [9.959, 7.563, 13.883], [4.709, 3.84, 11.594], [0.985, 7.158, 16.374], [1.841, 8.261, 19.117], [7.093, 8.037, 20.762], [8.208, 4.526, 12.827], [1.987, 8.848, 16.361], [9.694, 2.386, 13.364], [4.404, 7.036, 12.644], [10.252, 5.852, 15.924], [0.184, 2.129, 16.741], [3.607, 0.26, 21.122], [8.803, 2.876, 16.974], [6.645, 9.741, 17.052], [8.568, 6.63, 15.712], [1.509, 1.425, 17.567], [3.578, 7.706, 15.434], [10.466, 4.755, 14.419], [7.293, 3.79, 17.49], [4.428, 5.662, 11.573], [3.8, 5.952, 17.601], [5.203, 1.254, 12.073], [7.361, 10.41, 15.736], [3.361, 8.453, 13.582], [5.506, 5.438, 19.288], [4.834, 9.632, 13.64], [4.59, 7.333, 17.068]]}, "structure_after_r2SCAN": {"cell_angstrom": [10.5, 10.5, 30.0], "elements": "Si O O O O Si Si O O O Si O Si O O Si Si O Si Si O O O O O O O Si O O Si O O O O O O O Si O Si Si O O Si O Si O O O O Si O O O O Si O O O Si O O Si O O Si O O Si Si Si O O O O Hf O O Hf Hf O O O O O Hf O O O O O Hf O O O Hf O O O O O O Hf O O Hf Hf Hf O O O O O Hf O O Hf Hf Hf O O Hf O O Hf O O O O Hf Hf O O Hf O Hf O Hf Hf O Hf Hf O O O O O O O O Ta O O Ta O O Ta O O V O O O V O O V Ta O O V", "tags": "1111101001001000110101010100110100111100100110101001001000011110010110111121112112111211121211222122111121221212211111122222212121221122221222221111111111111111111111111111", "positions_angstrom": [[9.126, 3.881, 13.932], [6.99, 9.771, 12.253], [0.249, 5.839, 12.116], [8.008, 9.161, 14.944], [6.152, 5.752, 11.432], [1.683, 9.349, 5.932], [9.026, 7.043, 9.581], [3.358, 4.165, 8.528], [4.925, 0.256, 5.69], [8.389, 8.434, 10.128], [9.61, 0.079, 6.117], [5.833, 0.377, 8.157], [4.959, 2.439, 10.916], [0.012, 7.313, 8.809], [5.95, 8.423, 5.361], [5.747, 9.278, 8.427], [7.866, 1.925, 9.947], [0.93, 3.239, 11.762], [7.364, 8.308, 6.205], [5.835, 0.16, 13.006], [2.105, 6.207, 7.776], [1.783, 7.318, 13.448], [8.967, 1.576, 5.939], [6.43, 0.805, 14.41], [4.511, 8.769, 7.481], [5.834, 9.044, 10.015], [7.072, 8.589, 7.788], [4.584, 9.181, 5.887], [9.096, 2.438, 10.868], [0.293, 8.503, 11.534], [1.116, 0.447, 8.238], [2.551, 9.548, 12.063], [8.209, 4.13, 6.629], [3.106, 8.949, 5.209], [7.429, 7.098, 13.19], [2.73, 5.17, 12.252], [7.831, 0.344, 10.118], [1.937, 9.724, 14.717], [8.014, 2.541, 6.861], [8.266, 6.064, 8.529], [8.313, 7.684, 14.382], [0.682, 6.831, 7.404], [0.907, 7.991, 6.326], [0.339, 0.641, 11.949], [7.284, 9.466, 10.679], [1.533, 2.036, 8.223], [10.26, 2.138, 11.948], [8.243, 2.182, 8.433], [1.405, 5.063, 9.981], [2.145, 10.183, 7.244], [6.48, 2.259, 6.453], [1.164, 9.892, 11.297], [10.131, 0.107, 7.674], [10.202, 5.732, 6.748], [5.76, 7.034, 16.602], [7.892, 6.78, 6.036], [8.597, 5.654, 6.979], [3.987, 2.076, 7.263], [8.492, 9.428, 5.797], [8.71, 6.182, 10.93], [1.333, 4.781, 11.57], [3.773, 6.255, 10.048], [6.436, 2.603, 10.238], [5.31, 1.259, 6.894], [0.48, 10.253, 5.238], [3.764, 2.009, 9.862], [3.064, 2.584, 8.461], [1.288, 10.288, 9.721], [8.874, 2.957, 19.013], [2.675, 5.5, 9.096], [0.41, 7.342, 12.661], [7.611, 5.896, 12.07], [0.514, 10.133, 17.28], [6.89, 2.902, 20.835], [1.576, 9.558, 23.052], [4.976, 8.261, 18.952], [6.835, 9.663, 19.394], [3.357, 8.21, 20.975], [8.575, 9.558, 23.05], [3.342, 9.612, 19.524], [1.552, 7.061, 20.739], [3.326, 9.231, 24.864], [3.346, 5.694, 21.135], [4.964, 3.174, 19.171], [-0.177, 0.394, 21.117], [1.572, 1.585, 22.85], [-0.178, 4.442, 19.571], [-0.186, 5.704, 21.211], [1.517, 5.556, 19.346], [5.075, 4.306, 23.05], [8.543, 5.529, 19.388], [8.576, 4.31, 23.054], [5.098, 7.053, 20.758], [8.599, 8.386, 19.081], [3.325, 1.539, 24.805], [-0.176, 6.791, 24.815], [3.327, 10.67, 23.334], [3.283, 9.317, 17.441], [6.826, 6.79, 24.81], [1.576, 4.309, 23.049], [-0.22, 8.192, 20.973], [6.868, 0.404, 21.141], [5.066, 0.323, 19.332], [5.036, 1.818, 20.691], [-0.172, 3.98, 24.864], [1.504, 3.017, 18.876], [5.075, 8.085, 24.44], [-0.176, 10.672, 23.335], [6.753, 4.37, 19.469], [6.824, 3.98, 24.866], [-0.132, 2.981, 21.0], [-0.176, 9.233, 24.864], [8.573, 1.586, 22.854], [1.637, 0.529, 19.23], [3.404, 4.543, 19.419], [3.231, 3.037, 20.898], [8.15, 1.19, 16.496], [8.607, 1.719, 20.717], [8.533, 7.047, 20.72], [8.575, 8.086, 24.441], [8.576, 6.837, 22.856], [3.327, 6.789, 24.812], [5.075, 2.834, 24.44], [5.073, 1.585, 22.854], [-0.175, 1.539, 24.807], [1.601, 1.871, 20.783], [6.824, 9.231, 24.865], [8.318, 3.709, 15.298], [5.073, 6.833, 22.857], [2.546, 1.576, 16.704], [8.575, 2.834, 24.44], [1.574, 8.087, 24.444], [9.914, 4.724, 17.338], [6.821, 5.72, 21.238], [-0.174, 5.424, 23.341], [5.076, 9.556, 23.048], [3.326, 5.423, 23.339], [6.826, 1.538, 24.811], [-0.236, 9.567, 19.471], [6.826, 5.421, 23.338], [1.574, 6.837, 22.859], [1.576, 2.834, 24.436], [6.827, 10.672, 23.337], [3.325, 3.98, 24.864], [8.536, 0.363, 19.201], [9.85, 7.631, 13.869], [4.585, 3.848, 11.568], [0.785, 7.292, 16.399], [1.528, 8.451, 19.218], [6.776, 8.247, 20.843], [8.169, 4.603, 12.87], [1.758, 9.0, 16.378], [9.623, 2.449, 13.412], [4.297, 7.074, 12.686], [10.101, 5.933, 15.953], [-0.033, 2.274, 16.792], [3.288, 0.469, 21.182], [8.571, 2.993, 17.039], [6.384, 9.885, 17.055], [8.42, 6.684, 15.69], [1.273, 1.567, 17.631], [3.429, 7.852, 15.5], [10.398, 4.825, 14.468], [7.02, 3.849, 17.53], [4.341, 5.688, 11.633], [3.482, 6.147, 17.692], [5.172, 1.265, 12.046], [7.197, 10.488, 15.768], [3.246, 8.518, 13.624], [5.181, 5.619, 19.366], [4.771, 9.638, 13.61], [4.347, 7.484, 17.164]]}, "run_times": ["melt and quench of 2 cells with the learned potential PET-MAD, 64 runs (172 atoms): 1,992 to 7,139 s each on 4 vCPUs (AMD EPYC, Intel Xeon).", "r²SCAN relaxation, 128 runs (172 atoms): 123 to 1,000 s each on 16 vCPUs (AMD EPYC, Intel Xeon).", "HSE06 single point, 4 runs (172 atoms): 624 to 1,039 s each on 16 vCPUs (AMD EPYC, Intel Xeon)."]}